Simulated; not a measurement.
{"material": "amorphous La₃₁Ge₂₇Ti₂₇Ta₁₅ oxide", "family": "optical oxide films and glasses", "design": {"base": "Ti", "second": "Ge", "second_percent": 27, "third": "Ta", "third_percent": 15, "fourth": "La", "fourth_percent": 31}, "nominal_atomic_percent": {"Ge": 9.25, "La": 10.62, "O": 65.75, "Ta": 5.14, "Ti": 9.25}, "method": "One cell of this glass, which learned potentials quenched from the melt and DFT then relaxed. One cell's values scatter about the glass's. Springs kept the hot anions from pairing. So fast a quench leaves more disorder than a real glass has, and the composition may really crystallise or unmix. VASP then calculated the cells in r²SCAN+rVV10 at one k-point, without spin. A cell counts as relaxed if no force is over 0.15 eV/Å. A learned potential proposes how the ions follow a strain or a field, and directions in which it slides are pinned. That can leave one cell's modulus a fifth too high. The moduli are Voigt's averages, an upper bound. Neighbours are counted within 1.32 times the cation's usual distance to its three nearest anions, and their means are over the cations. The mean bond length averages each kind of bond's median. The formation energy is from the elements' crystals and molecules, whose runs had their own cutoff and k-meshes, with no correction. The electrons' responses are plain r²SCAN's. The spectrum is of independent electrons on a finer mesh, with the empty bands raised by HSE06's shift. Tauc's line is fitted where α is 30,000 to 200,000 per cm, and no gap is given where it ends well below the cells' lowest transitions. The index is at 633 nm, from ε∞ in a finite field, with that spectrum's dispersion.", "check_against_measurements": {"summary": "Against measurements on dense films and bulk glasses of oxides and oxynitrides, this method's mean error, and its root-mean-square error in a change, were: density 1% low and 5% (45 cases); Young's modulus 18% low and 21% (29 cases); index 1% high and 3% (34 cases); dielectric constant κ 3% low and 37% (76 cases); Tauc gap 13% low and 23% (31 cases, and 1 with no value). Over amorphous materials of all sorts, they were 1% high and 2% for 50 bond lengths, and 1% high and 13% for 53 coordination numbers. No formation energy or thermal conductivity was compared.", "properties": {"density": {"bar": "met", "least_change_taken_as_resolved": "12%"}, "Young's modulus": {"bar": "missed, with an error in a change of 21% (23% among films), against a bar of 11% and 64% for predicting no change", "least_change_taken_as_resolved": "26%"}, "refractive index": {"bar": "missed, with an error in a change of 4.1% among films, against a bar of 3.5% and 19% for predicting no change", "least_change_taken_as_resolved": "7%"}, "dielectric constant κ": {"bar": "missed, with an error in a change of 37% (45% among films), against a bar of 15% and 90% for predicting no change", "least_change_taken_as_resolved": "57%"}, "Tauc gap": {"bar": "missed, with an error in a change of 23%, against a bar of 9% and 39% for predicting no change", "least_change_taken_as_resolved": "26%"}, "mean bond length": {"bar": "missed, with an error in a change of 2.7% among films, against a bar of 2% and 22% for predicting no change", "least_change_taken_as_resolved": "4%"}, "mean coordination number": {"bar": "missed, with an error in a change of 13% (15% among films), against a bar of 10% and 69% for predicting no change", "least_change_taken_as_resolved": "17%"}}}, "known_limit": "In the comparison with measurements, five of nine films with much La or Zr had a calculated κ of 1.6 to 1.8 times the measured one, though two of LaLuO₃ had a third too little. So a rise in κ that comes from adding either may not be real.", "atoms_in_the_cell": {"Ge": 9, "La": 11, "O": 65, "Ta": 5, "Ti": 9}, "density_g_per_cm3": 5.607, "youngs_modulus_gpa": 87.827, "mean_coordination": 5.794, "mean_bond_length_angstrom": 2.141, "formation_energy_ev_per_atom": -3.04, "static_dielectric_constant": 19.257, "refractive_index": 2.061, "tauc_gap_ev": 4.353, "bulk_modulus_gpa": 81.084, "shear_modulus_gpa": 33.281, "electronic_dielectric_constant": 4.094, "hse06_gap_between_levels_at_gamma_ev": 4.302, "failures": [], "structure_from_the_learned_potential": {"cubic_cell_side_angstrom": 11.126, "positions_angstrom": {"Ge": [[10.476, 11.124, 5.753], [1.004, 2.56, 5.663], [7.036, 4.973, 1.368], [7.349, 8.057, 6.797], [6.016, 1.378, 8.231], [0.493, 4.902, 10.555], [8.062, 3.261, 9.538], [1.481, 9.16, 6.932], [3.553, 4.263, 0.434]], "La": [[2.899, 1.734, 3.132], [4.805, 9.533, 9.464], [6.726, 0.192, 5.231], [10.41, 4.533, 3.343], [3.1, 3.956, 8.287], [8.8, 10.498, 9.007], [6.545, 5.995, 9.308], [10.151, 0.269, 1.361], [5.606, 1.37, 0.357], [9.587, 8.403, 4.218], [10.243, 5.492, 7.358]], "O": [[8.285, 4.331, 2.437], [5.649, 9.444, 4.23], [4.787, 6.874, 5.118], [7.482, 2.413, 4.539], [10.277, 0.598, 7.387], [8.085, 1.496, 0.901], [4.094, 0.603, 4.96], [3.661, 2.695, 1.144], [4.696, 3.086, 3.717], [6.584, 0.147, 9.41], [7.959, 4.528, 10.75], [8.646, 9.995, 0.164], [5.952, 9.825, 0.651], [0.168, 6.285, 5.19], [3.519, 7.751, 10.836], [8.125, 4.228, 8.033], [9.081, 4.42, 5.542], [5.216, 11.05, 7.272], [0.881, 6.194, 9.412], [1.933, 9.794, 10.168], [3.219, 8.054, 8.348], [3.777, 0.558, 10.165], [7.305, 8.391, 2.492], [0.061, 9.488, 5.847], [1.24, 7.667, 0.528], [7.967, 9.684, 6.886], [6.078, 4.443, 5.748], [4.769, 5.584, 7.834], [6.916, 8.336, 9.873], [4.494, 2.179, 7.799], [1.403, 0.858, 1.068], [2.617, 2.462, 6.296], [10.474, 9.126, 2.157], [11.035, 5.326, 0.987], [2.501, 5.784, 6.72], [6.391, 2.678, 9.513], [2.349, 10.652, 7.214], [1.597, 1.913, 9.052], [1.843, 7.316, 3.093], [6.541, 0.59, 2.78], [2.029, 4.043, 10.638], [3.995, 11.074, 2.032], [3.388, 5.59, 1.554], [10.67, 3.848, 9.475], [1.097, 3.306, 4.113], [9.632, 2.128, 2.852], [7.252, 1.791, 7.02], [9.189, 10.849, 4.627], [0.647, 0.933, 5.037], [4.606, 4.61, 10.247], [9.865, 6.705, 2.822], [5.715, 8.007, 7.461], [6.277, 3.377, 1.498], [9.054, 1.857, 9.344], [4.512, 8.173, 2.389], [7.433, 7.584, 5.081], [6.698, 6.494, 0.589], [5.984, 5.721, 3.01], [2.459, 8.172, 5.81], [9.241, 7.481, 0.206], [0.086, 3.149, 7.037], [10.975, 0.471, 10.017], [3.035, 5.171, 4.281], [8.387, 6.967, 7.683], [0.648, 8.471, 8.289]], "Ta": [[3.963, 7.001, 6.921], [7.58, 8.473, 0.536], [7.786, 2.335, 2.562], [1.889, 0.508, 10.432], [4.884, 4.786, 4.272]], "Ti": [[3.611, 0.776, 6.619], [10.636, 7.436, 1.344], [5.367, 10.088, 2.394], [7.612, 3.516, 6.069], [5.968, 7.704, 3.772], [1.905, 6.597, 4.76], [10.893, 1.986, 8.724], [3.051, 7.361, 1.532], [1.817, 7.924, 9.856]]}}, "structure_relaxed_by_dft": {"cubic_cell_side_angstrom": 11.051, "positions_angstrom": {"Ge": [[10.441, 11.049, 5.685], [1.015, 2.587, 5.625], [6.995, 4.955, 1.338], [7.297, 8.013, 6.763], [5.991, 1.404, 8.201], [0.479, 4.824, 10.522], [8.07, 3.252, 9.513], [1.522, 9.064, 6.931], [3.547, 4.191, 0.459]], "La": [[2.854, 1.675, 3.14], [4.745, 9.483, 9.369], [6.668, 0.202, 5.2], [10.327, 4.518, 3.342], [3.018, 3.945, 8.253], [8.753, 10.414, 8.95], [6.486, 5.928, 9.221], [10.085, 0.266, 1.416], [5.591, 1.317, 0.368], [9.555, 8.334, 4.225], [10.235, 5.526, 7.337]], "O": [[8.214, 4.321, 2.449], [5.598, 9.37, 4.195], [4.765, 6.822, 5.071], [7.437, 2.403, 4.52], [10.226, 0.618, 7.312], [8.045, 1.501, 0.886], [4.071, 0.587, 4.937], [3.648, 2.614, 1.151], [4.672, 3.052, 3.695], [6.55, 0.145, 9.363], [7.948, 4.533, 10.719], [8.599, 9.929, 0.178], [5.897, 9.728, 0.626], [0.112, 6.304, 5.155], [3.491, 7.582, 10.674], [8.09, 4.226, 8.001], [9.068, 4.381, 5.523], [5.178, 10.989, 7.246], [0.924, 6.072, 9.343], [1.946, 9.711, 10.093], [3.113, 8.127, 8.167], [3.757, 0.561, 10.071], [7.258, 8.32, 2.47], [0.097, 9.42, 5.818], [1.225, 7.611, 0.499], [7.913, 9.642, 6.807], [6.055, 4.437, 5.726], [4.689, 5.557, 7.795], [6.892, 8.298, 9.742], [4.479, 2.21, 7.743], [1.38, 0.844, 1.103], [2.632, 2.481, 6.242], [10.43, 9.062, 2.16], [10.957, 5.284, 1.022], [2.411, 5.772, 6.7], [6.386, 2.688, 9.486], [2.3, 10.619, 7.189], [1.594, 1.896, 8.979], [1.768, 7.218, 3.014], [6.486, 0.586, 2.745], [1.997, 3.943, 10.632], [3.932, 10.968, 1.996], [3.388, 5.519, 1.59], [10.539, 3.79, 9.466], [1.117, 3.335, 4.075], [9.583, 2.154, 2.837], [7.237, 1.789, 6.986], [9.149, 10.783, 4.549], [0.678, 0.955, 4.972], [4.569, 4.572, 10.183], [9.716, 6.667, 2.792], [5.649, 7.962, 7.4], [6.219, 3.363, 1.48], [8.998, 1.805, 9.28], [4.455, 8.099, 2.34], [7.386, 7.511, 5.052], [6.631, 6.482, 0.556], [5.96, 5.701, 2.976], [2.452, 8.131, 5.693], [9.199, 7.438, 0.168], [0.121, 3.175, 7.019], [10.912, 0.447, 9.955], [3.008, 5.145, 4.279], [8.348, 6.932, 7.635], [0.587, 8.343, 8.23]], "Ta": [[3.921, 6.963, 6.839], [7.504, 8.417, 0.5], [7.72, 2.34, 2.552], [1.865, 0.504, 10.378], [4.857, 4.754, 4.244]], "Ti": [[3.584, 0.792, 6.601], [10.549, 7.377, 1.344], [5.291, 9.98, 2.381], [7.589, 3.507, 6.057], [5.976, 7.628, 3.734], [1.862, 6.563, 4.7], [10.818, 1.966, 8.646], [3.017, 7.282, 1.483], [1.783, 7.844, 9.778]]}}, "run_times": ["melt and quench on the learned potential PET-MAD-S 1.6 (with VASP's single points, to correct its pressure), 6 runs (99 to 100 atoms): 6,212 to 7,509 s each on 4 vCPUs (AMD EPYC, Intel Xeon).", "r²SCAN+rVV10 relaxation in VASP, 6 runs (99 to 100 atoms): 1,158 to 5,233 s each on 16 vCPUs (AMD EPYC, Intel Xeon).", "r²SCAN response to a field in VASP, 4 runs (99 to 100 atoms): 2,349 to 5,029 s each on 16 vCPUs (AMD EPYC, Intel Xeon).", "r²SCAN+rVV10 force constants in VASP, 4 runs (99 to 100 atoms): 1,525 to 3,228 s each on 16 vCPUs (AMD EPYC).", "r²SCAN+rVV10 elastic constants in VASP, 6 runs (99 to 100 atoms): 2,865 to 4,797 s each on 16 vCPUs (AMD EPYC, Intel Xeon).", "HSE06 levels in VASP, 4 runs (99 to 100 atoms): 313 to 552 s each on 16 vCPUs (AMD EPYC, Intel Xeon).", "r²SCAN optical spectrum in VASP, 4 runs (99 to 100 atoms): 1,183 to 2,074 s each on 16 vCPUs (AMD EPYC, Intel Xeon)."]}